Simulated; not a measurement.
{"formula": "LaNi2Al3", "space_group": "Cmcm", "property": "surface energy and work function", "of": {"face": "(1 1 1)", "termination": "NiAl2, with Al at 0.16 Å beneath it as cut"}, "method": {"name": "r²SCAN on a slab", "program": "dft", "known_error": "In our r²SCAN tests, work functions were 0.2 eV too low on average and up to 0.7 (37 faces of 16 crystals), and five elements' mean surface energies within 21% of measurement; compounds' are untested."}, "notes": ["The slab has no spin, so any moment that Ni would take up at the face is left out.", "The surface stress is rough: in our test on one face of a metal, it went from 0.8 to 1.9 N/m with the mesh and the thickness.", "The cut breaks 15.6 La–Al (3.31 to 3.54 Å), 11.7 Ni–Al (2.39 to 2.50 Å), 9.7 Al–Al (2.63 to 2.78 Å), 3.9 La–Ni (3.53 Å), 3.9 Ni–Ni (2.55 Å) and 1.9 La–La (3.45 Å) bonds per nm², for the two new faces together.", "The slab is bare and stoichiometric. A learned potential (PET-OMat) chose its cut and starting positions, from which r²SCAN relaxed it. A reconstruction may have been missed, and no other thickness was tried."], "caution": "The crystal's structure or ground state is in some doubt; see the notes after the results.", "values": {"surface_energy_J_per_m2": 1.72, "work_function_eV": 4.36, "tensile_surface_stress_averaged_over_directions_N_per_m": 1.6, "outer_atoms_move_out_from_slab_middle_A": {"Ni": -0.11, "Al": -0.01}}, "structure": {"cell": {"a": 10.213, "b": 7.765, "c": 5.098}, "sites": [["La", "4c", 0, 0.1499, 0.25], ["Ni", "8e", 0.3014, 0, 0], ["Al", "4c", 0, 0.5623, 0.25], ["Al", "8g", 0.1993, 0.7772, 0.25]], "relaxed_in": "r²SCAN", "starting_structure": "a measured one from the Crystallography Open Database", "slab": {"atoms": 36, "thickness_A": 11.8, "surface_cell": {"a": 6.41, "b": 8.19, "gamma": 77.9}}}, "ground_state": {"method": "r²SCAN", "program": "dft", "energy_above_hull_meV_per_atom": 0, "magnetic_order": "none"}, "notes_on_the_results": {"notes": ["Another cut of this face gives 1.68 J/m².", "The remaining notes are on the crystal's structure and ground state.", "Learned potentials relaxed some other structures of this formula and put them higher, and DFT didn't calculate them, so one may still be lower."]}, "run_times": {"this_property": ["The learned potential PET-OMat, first guess at the structure, which DFT may not use (12 atoms): 8 s on 4 vCPUs (AMD EPYC).", "The learned potential PET-OMat, screening and relaxations of candidate slabs, 3 runs (at most 112 atoms): from 76 s (1 face) to 5.3 min (14 faces) on 16 vCPUs (AMD EPYC), summing to 8.0 min.", "r²SCAN relaxation in a fixed cell, 6 runs (cell with vacuum, 5 steps): from 28 s (24 atoms, 48 k-points) to 82 s (48 atoms, 24 k-points) on 16 vCPUs (AMD EPYC), summing to 4.9 min.", "r²SCAN single point, 10 runs: from 20 s (24 atoms, 99 k-points, cell with vacuum) to 92 s (48 atoms, 55 k-points, cell with vacuum) on 16 vCPUs (AMD EPYC), summing to 6.4 min.", "Together these used 5.1 vCPU-hours.", "These runs were for 6 cuts of its faces together."]}}